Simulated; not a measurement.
{"formula": "FeAl2TeO8", "space_group": "Cmmm", "property": "relaxed structure and formation energy", "method": {"name": "r²SCAN+U (U = 2.5 eV on Fe)", "program": "dft", "known_error": "On oxides and halides with a U in our tests, it missed measured formation enthalpies by 0.03 eV per atom and volumes by 1% on average. Its competing phases and elements may have used any of our builds. Put on one zero, their energies agreed within 0.13 meV per atom in nine of ten, but about one magnetic run in fifty ended in another state."}, "notes": ["A learned potential took the relaxation's first steps, and DFT finished it. No distortion of lower symmetry was looked for, except any that an order of spins or orbitals brings, so the crystal may be unstable against one.", "The values with spin–orbit coupling rest on a further run, with no atom moved and the spins started along c. All the others leave it out.", "The hull is built from a list of measured and predicted phases of these elements, in the same method. Most of those were relaxed by a learned potential and then loosely by DFT, which in a few left the potential's cell as it was.", "The energies of the metals with a U, and of O₂, F₂ and Cl₂, each have a shift that is fitted to measured formation enthalpies.", "A label such as O1 counts that element's sites, in the structure's order.", "The formation energy is relative to Fe's fitted energy, fcc Al, trigonal Te and O₂'s fitted energy.", "Our list of phases has no other structure of this formula, so none was compared.", "Its gap is called direct or indirect in the zone of the magnetic cell, which is twice as large as the crystal's primitive cell and folds its bands.", "In our tests on oxides, the gap in r²SCAN with a U missed measured ones by 0.5 eV on average, and was about as often too wide as too narrow.", "r²SCAN+U can choose the wrong magnetic order, or give one to a crystal that really has none."], "caution": "Some of these results are doubtful; see the notes after them.", "values": {"formation_energy_eV_per_atom": -2.124, "energy_above_hull_meV_per_atom": 90, "band_gap_eV": 1.61, "gap_is_direct": false, "least_direct_gap_eV": 1.66, "density_g_per_cm3": 5.33, "volume_Å3_per_atom": 9.49, "magnetic_order": "antiferromagnetic", "kind_of_order_is_decided_in_this_method": true, "net_moment_μB_per_formula_unit": 0.0, "formation_energy_with_spin_orbit_eV_per_atom": -2.118, "band_gap_with_spin_orbit_eV": 1.61, "dimensions_of_bonding": 3, "is_polar": false, "nearest_neighbours_Å": {"Fe–O": 1.85, "Al–O": 1.86, "Te–O": 1.91}, "neighbours": {"Fe": "6 O (2 at 1.85 and 4 at 1.90 Å) [FeO₆ octahedron, angles 82 to 98°]", "Al": "6 O (2 at 1.86, 2 at 1.90 and 2 at 1.94 Å) [AlO₆ octahedron, angles 75 to 101°]", "Te": "6 O (2 at 1.91 and 4 at 1.92 Å) [TeO₆ octahedron, angles 81 to 99°]", "O1": "1 Fe at 1.85 Å and 2 Al at 1.86 Å", "O2": "2 Al at 1.90 Å and 1 Te at 1.91 Å", "O3": "1 Fe at 1.90 Å, 1 Te at 1.92 Å and 1 Al at 1.94 Å"}, "shortest_distances_of_other_pairs_Å": {"Al–Al": 2.8, "Fe–Al": 3.37}, "lowest_mixture_of_other_formulas": [{"formula": "Al2TeO6", "space_group": "P4_2/mnm", "share_of_atoms": 0.75, "formation_energy_eV_per_atom": -2.479, "structure_is_by_analogy": true}, {"formula": "Fe2O3", "space_group": "R-3c", "share_of_atoms": 0.208, "formation_energy_eV_per_atom": -1.703, "structure_is_from": "the Materials Project"}, {"formula": "O2", "share_of_atoms": 0.042}], "energy_above_that_mixture_meV_per_atom": 90}, "structure": {"cell": {"a": 6.142, "b": 6.376, "c": 5.813}, "sites": [["Fe", "2a", 0, 0, 0], ["Al", "4l", 0, 0.5, 0.2406], ["Te", "2d", 0, 0, 0.5], ["O", "4g", 0.3005, 0, 0], ["O", "4h", 0.3105, 0, 0.5], ["O", "8n", 0, 0.1952, 0.2476]], "relaxed_in": "r²SCAN+U (U = 2.5 eV on Fe)", "before_relaxation": {"source": "a calculated one from the Alexandria database", "space_group": "Cmmm", "cell": {"a": 6.22, "b": 6.477, "c": 5.885}, "sites": [["Fe", "2a", 0, 0, 0], ["Al", "4l", 0, 0.5, 0.2409], ["Te", "2d", 0, 0, 0.5], ["O", "4g", 0.3039, 0, 0], ["O", "4h", 0.3119, 0, 0.5], ["O", "8n", 0, 0.195, 0.2479]]}}, "notes_on_the_results": {"notes": ["Through its 6 O, Fe shares edges with 2 Te, and corners with 8 Al. Through its 6 O, Al shares edges with 2 Al, and corners with 4 Fe and 4 Te. Through its 6 O, Te shares edges with 2 Fe, and corners with 8 Al.", "Occupations of the d shells' natural orbitals, out of 1 for each spin, with U = 2.5 eV on Fe: Fe, majority 1.00 × 2, 0.99, 0.52, 0.46 and minority 0.99, 0.42, 0.29, 0.21, 0.15.", "The electrons with a U may settle in several states, and this is the lowest that a search found in this cell."]}, "run_times": {"relaxation_and_ground_state": ["The learned potential PET-OMat, first guess at the structure, which DFT may not use (12 atoms): 10 s on 4 vCPUs (AMD EPYC).", "r²SCAN+U single point, 19 runs: from 7 s (12 atoms, 96 k-points, light settings) to 31 s (12 atoms, 360 k-points, spin-polarised) on 4 vCPUs (AMD EPYC), summing to 4.4 min.", "r²SCAN+U single point, 7 runs (spin-polarised): from 8 s (24 atoms, 54 k-points, light settings) to 20 s (24 atoms, 210 k-points) on 16 vCPUs, summing to 92 s.", "r²SCAN+U search for the lowest filling of the orbitals, 4 runs (spin-polarised, light settings): from 7 s to 16 s (both of those: 12 atoms, 32 k-points) on 4 vCPUs (AMD EPYC), summing to 41 s.", "r²SCAN+U relaxation, 4 runs (12 atoms, spin-polarised): from 11 s (150 k-points, 6 steps) to 34 s (768 k-points, 6 steps) on 16 vCPUs (AMD EPYC), summing to 87 s.", "r²SCAN+U single point with band energies, 3 runs (24 atoms, spin-polarised): from 8 s (30 k-points, bands at 11 k-points) to 39 s (210 k-points, bands at 103 k-points) on 16 vCPUs, summing to 63 s.", "r²SCAN+U+SOC single point with band energies (24 atoms, 30 k-points, bands at 11 k-points): 65 s on 16 vCPUs (AMD EPYC).", "Together these used 1.7 vCPU-hours."]}}